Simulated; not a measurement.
{"formula": "Ba3Cr2O8", "space_group": "C2", "property": "band gap and magnetic moments under pressure", "method": {"name": "r²SCAN+U (U = 1 eV on Cr), from cells of slightly less and more volume with the shape and atoms relaxed, at 0 K", "program": "dft", "known_error": "In our tests of r²SCAN on nine mostly stiff crystals without moments, the gap's dE/d ln V was on average 1.0 eV from the measured one and its dE/dP 7 meV per GPa, though a soft crystal's error per GPa can be many times that, and those tests say nothing of a magnet's slopes."}, "notes": ["The remaining notes are on the crystal's structure and ground state.", "r²SCAN+U can choose the wrong magnetic order, or give one to a crystal that really has none.", "With a U, an order of the d orbitals can distort a crystal far more than it really does."], "caution": "Some of these results are doubtful; see the notes after them.", "values": {"gap_slope_with_pressure_meV_per_GPa": -4.0, "gap_slope_with_log_volume_eV": 0.31, "least_direct_gap_slope_with_log_volume_eV": 0.2, "log_moment_slope_with_log_volume": 0.14, "hydrostatic_bulk_modulus_GPa": 77.8}, "structure": {"cell": {"a": 9.951, "b": 5.753, "c": 7.852, "beta": 114.84}, "sites": [["Ba", "2a", 0, 0, 0], ["Ba", "4c", 0.2057, 0.9774, 0.6177], ["Cr", "4c", 0.0932, 0.4773, 0.7795], ["O", "4c", 0.0115, 0.7212, 0.2986], ["O", "4c", 0.0169, 0.2391, 0.3078], ["O", "4c", 0.1706, 0.4458, 0.0142], ["O", "4c", 0.2263, 0.4838, 0.6964]], "relaxed_in": "r²SCAN+U (U = 1 eV on Cr)", "starting_structure": "a measured one from the Crystallography Open Database"}, "ground_state": {"method": "r²SCAN+U", "program": "dft", "energy_above_hull_meV_per_atom": 0, "band_gap_eV": 0.56, "magnetic_order": "ferromagnetic"}, "notes_on_the_results": {"notes": ["With 2% less and more volume (steps of 0.02 in ln V), and the shape and atoms relaxed, in the same magnetic order, the pressure changes by +1.64 and −1.48 GPa, which is a bulk modulus of 77.8 GPa. Each 1% of volume changes a by 0.40%, b by 0.38% and c by 0.24%, and the angles too.", "The r²SCAN+U gap changes by −6 meV when squeezed and by +6 meV when stretched, so dE/d ln V is 0.31 eV and dE/dP is −4.0 meV per GPa.", "The least direct gap changes by −4 meV when squeezed and by +4 meV when stretched, so its dE/d ln V is 0.20 eV and its dE/dP is −2.6 meV per GPa.", "The integral of the spin density's size, which is 0.19 μB per atom, changes by −0.29% when squeezed and by +0.28% when stretched, so d ln m/d ln V is 0.14. The net moment doesn't change.", "A slope of under 1 eV in the volume is within the method's error, so even its sign is unsure.", "The remaining notes are on the crystal's structure and ground state.", "The crystal's relaxation began in space group R-3m with 13 atoms in the primitive cell, and didn't keep that symmetry.", "In our tests on oxides of tetravalent or pentavalent Cr, so narrow a gap in r²SCAN with a U was typically a quarter of HSE06's. So it may be several times too narrow, though the only one that we could set against measurement was too wide."]}, "run_times": {"this_property": ["r²SCAN+U relaxation in a fixed cell, 7 runs (13 atoms, 192 k-points, spin-polarised): from 28 s (2 steps) to 2.2 min (6 steps) on 16 vCPUs, summing to 7.6 min.", "r²SCAN+U single point with band energies, 3 runs (13 atoms, 192 k-points, bands at 55 k-points, spin-polarised): 31 to 35 s each on 16 vCPUs, summing to 97 s.", "Together these used 2.5 vCPU-hours."]}}